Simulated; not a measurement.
{"formula": "NiMnIn2O6", "space_group": "P2_1/c", "property": "Bader charges", "method": {"name": "r²SCAN+U (U = 2.4 eV on Ni and 1.7 eV on Mn), with Bader's analysis of the density", "program": "our DFT code", "known_error": "In our tests on over 100 crystals, our DFT code's and VASP's mean charges of an element differed by 0.01 e in the median, and by about 0.3 e at most, in perchlorates, where our DFT code's match a calculation with all the electrons."}, "notes": ["A Bader charge is not an oxidation state: in a salt it's usually smaller, and in an alloy it also counts how the atoms share the space.", "Our own script averages the atoms' charges, and gives any maximum of the density on a bond between two like atoms of a non-metal or metalloid to those atoms.", "The remaining notes are on the crystal's structure and ground state.", "In our tests on oxides, the gap in r²SCAN with a U missed measured ones by 0.5 eV on average, and was about as often too wide as too narrow.", "r²SCAN+U can choose the wrong magnetic order, or give one to a crystal that really has none."], "values": {"mean_charges_e": {"Ni": 1.35, "Mn": 2.0, "In": 1.98, "O": -1.22}, "mean_basin_volumes_Å3": {"Ni": 8.4, "Mn": 6.6, "In": 11.3, "O": 11.1}}, "structure": {"cell": {"a": 5.14, "b": 5.351, "c": 9.138, "beta": 124.03}, "sites": [["Ni", "2a", 0, 0, 0], ["Mn", "2d", 0.5, 0, 0.5], ["In", "4e", 0.2247, 0.0631, 0.7473], ["O", "4e", 0.1406, 0.1895, 0.4376], ["O", "4e", 0.245, 0.7062, 0.4281], ["O", "4e", 0.3882, 0.0577, 0.2621]], "relaxed_in": "r²SCAN+U (U = 2.4 eV on Ni and 1.7 eV on Mn)", "starting_structure": "a calculated one from the Materials Project"}, "ground_state": {"method": "r²SCAN+U", "program": "our DFT code", "energy_above_hull_meV_per_atom": 43, "magnetic_order": "ferromagnetic"}, "run_times": {"this_property": ["Our DFT code, r²SCAN+U single point with Bader charges (20 atoms, 200 k-points, spin-polarised): 78 s on 16 vCPUs (Intel Xeon)."]}}